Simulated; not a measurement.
{"formula": "Cs2MgGeO4", "space_group": "Pc", "property": "relaxed structure and formation energy", "method": {"name": "r²SCAN", "program": "dft", "known_error": "On oxides and halides in our tests, it missed measured formation enthalpies by 0.07 eV per atom and volumes by 1% on average. Its competing phases and elements may have used any of our builds. Put on one zero, their energies agreed within 0.13 meV per atom in nine of ten, but about one magnetic run in fifty ended in another state."}, "notes": ["A learned potential took the relaxation's first steps, and DFT finished it. No distortion of lower symmetry was looked for, except any that an order of spins or orbitals brings, so the crystal may be unstable against one.", "The hull is built from a list of measured and predicted phases of these elements, in the same method. Most of those were relaxed by a learned potential and then loosely by DFT, which in a few left the potential's cell as it was.", "A label such as Cs1 counts that element's sites, in the structure's order.", "The formation energy is relative to bcc Cs, hcp Mg, diamond Ge and O₂ molecules.", "Our list of phases has no other structure of this formula, so none was compared.", "The gap in r²SCAN is typically 20 to 30% too narrow, by our tests."], "structure": {"cell": {"a": 5.924, "b": 5.937, "c": 10.246, "beta": 125.32}, "sites": [["Cs", "2a", 0, 0.2224, 0], ["Cs", "2a", 0.2531, 0.277, 0.7535], ["Mg", "2a", 0.7472, 0.2711, 0.2516], ["Ge", "2a", 0.4967, 0.2287, 0.5014], ["O", "2a", 0.1414, 0.2508, 0.4173], ["O", "2a", 0.6172, 0.0368, 0.0916], ["O", "2a", 0.5484, 0.2545, 0.3496], ["O", "2a", 0.677, 0.439, 0.6471]], "relaxed_in": "r²SCAN", "before_relaxation": {"source": "a guess, made by putting other elements into another crystal's structure, and relaxing or resizing it with learned potentials", "space_group": "Pc", "cell": {"a": 6.016, "b": 5.986, "c": 10.191, "beta": 126.12}, "sites": [["Cs", "2a", 0, 0.1971, 0], ["Cs", "2a", 0.2553, 0.3018, 0.7549], ["Mg", "2a", 0.7505, 0.2832, 0.2523], ["Ge", "2a", 0.5035, 0.2179, 0.5055], ["O", "2a", 0.1463, 0.2528, 0.3964], ["O", "2a", 0.5926, 0.0535, 0.0861], ["O", "2a", 0.5992, 0.2532, 0.3741], ["O", "2a", 0.671, 0.4175, 0.6621]]}}, "values": {"formation_energy_eV_per_atom": -2.165, "energy_above_hull_meV_per_atom": 0, "cohesive_energy_eV_per_atom": 4.46, "band_gap_eV": 4.5, "gap_is_direct": true, "least_direct_gap_eV": 4.5, "density_g_per_cm3": 4.82, "volume_Å3_per_atom": 18.38, "magnetic_order": "none", "dimensions_of_bonding": 3, "is_polar": true, "nearest_neighbours_Å": {"Ge–O": 1.76, "Mg–O": 1.94, "Cs–O": 3.08}, "neighbours": {"Cs1": "12 O at 3.11 to 3.93 Å, 4 Mg at 3.59 to 3.67 Å and 4 Cs at 3.62 to 3.65 Å", "Cs2": "12 O at 3.08 to 3.87 Å, 4 Ge at 3.59 to 3.67 Å and 4 Cs at 3.62 to 3.65 Å", "Mg": "4 O at 1.94 Å [MgO₄ tetrahedron]", "Ge": "4 O at 1.76 Å [GeO₄ tetrahedron]", "O1": "1 Ge at 1.76 Å, 1 Mg at 1.94 Å and 4 Cs at 3.11 to 3.52 Å", "O2 and O4": "1 Ge at 1.76 Å, 1 Mg at 1.94 Å and 5 Cs at 3.08 to 3.75 Å", "O3": "1 Ge at 1.76 Å, 1 Mg at 1.94 Å and 6 Cs at 3.13 to 3.82 Å"}, "shortest_distances_of_other_pairs_Å": {"Mg–Ge": 3.63}, "lowest_mixture_of_other_formulas": [{"formula": "Cs2GeO3", "space_group": "P2_1/c", "share_of_atoms": 0.75, "formation_energy_eV_per_atom": -1.891, "structure_is_from": "the Materials Project"}, {"formula": "MgO", "space_group": "Fm-3m", "share_of_atoms": 0.25, "formation_energy_eV_per_atom": -2.973, "structure_is_from": "the Materials Project"}], "energy_above_that_mixture_meV_per_atom": -4}, "notes_on_the_results": {"notes": ["Through its 4 O, Mg shares corners with 4 Ge. Through its 4 O, Ge shares corners with 4 Mg. That count leaves out Cs.", "No moments survive from a start with parallel spins.", "The band gap is direct, at Γ."]}, "run_times": {"relaxation_and_ground_state": ["The learned potential PET-MAD, first guess at the structure, which DFT may not use (16 atoms): 13 s on 4 vCPUs (AMD EPYC).", "r²SCAN single point (16 atoms, 36 k-points, spin-polarised): 24 s on 4 vCPUs (Intel Xeon).", "r²SCAN single point (16 atoms, 140 k-points): 21 s on 16 vCPUs (Intel Xeon).", "r²SCAN relaxation (16 atoms, 36 k-points, 12 steps): 61 s on 16 vCPUs (Intel Xeon).", "r²SCAN single point with band energies (16 atoms, 36 k-points, bands at 96 k-points): 37 s on 16 vCPUs (Intel Xeon).", "r²SCAN single point with band energies (16 atoms, 36 k-points, bands at 5 k-points): 26 s on 4 vCPUs (Intel Xeon).", "Together these used 36 vCPU-minutes."]}}